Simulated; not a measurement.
{"material": "amorphous Hf₀.₈Si₀.₂O₂ on monolayer WSe₂", "family": "amorphous insulators on monolayer channels", "design": {"channel": "WSe2", "host": "Hf", "guest": "Si", "share": 0.2, "nitrogen": 0}, "what": "one periodic stack of amorphous Hf₀.₈Si₀.₂O₂ and monolayer WSe₂, with two interfaces", "formula": "Hf32W12H8O84Se24Si8", "method": "A stack is periodic, with one perfect trigonal prismatic sheet of 12 formula units between the two faces of a film of the insulator. The film was melted and quenched alone by the learned potential PET-MAD, with every mass set to 25 u, and four hydrogens on each face, which extra anions balance (two H₂O in an oxide). Restraints kept it within 21 Å, the anions apart, and each hydrogen on an anion near its face. That potential, with D3's dispersion, laid the sheet on the film and set the stack's height. Then r²SCAN+rVV10 relaxed its atoms for up to about eight steps at Γ, and r²SCAN at one other k-point lined up the sheet and the film's middle by the potentials at their atoms. The insulator's edges are medians over 6 cells of the glass alone, which PET-MAD quenched and r²SCAN relaxed. They are from PBE0 with 1/ε∞ of exact exchange, in one snapshot of PET-MAD's zero-point and 300 K vibrations. The sheet is cut from the 2H crystal, as r²SCAN+rVV10 relaxes that. Its edges are the free sheet's in HSE06, each moved as spin–orbit coupling moves r²SCAN's. The code is our DFT code, but for the crystal, the spin–orbit shifts and the glass's ε∞, which are VASP's.", "check_against_measurements": {"summary": "This method failed its check, against 20 barriers for holes by photoemission on MoS₂ and WS₂ of one or more layers. A change of insulator was 1.31 eV off (root mean square), where 0.5 was allowed and predicting no change gives 1.28. The values were 1.0 eV off, and the worst, one each of TiO₂ and ZnO, 2.5 eV. Three changes of channel on silica were 0.95 eV off, against 0.57. Six conduction edges by internal photoemission were from 0.4 eV too low to 1.4 eV too high. These figures are from before hydrogen was tethered to the anions in the melt. The channel's gap, which the barrier for electrons subtracts, is unchecked, as are the density, the permittivity and the bonds.", "properties": {}}, "caveats": ["The barriers rest on the dipoles of the film's faces, which the potential and the assumed amount of hydrogen set, and the standard errors leave that out. The potential feels no long-range field, and nothing keeps a film unpolarised. So a stack's barriers are for the film's middle, between faces whose own can differ by 2 eV. An insulator that is grown on a sheet may meet it quite differently, and its screening of the sheet's gap isn't included.", "A stack has a gap if r²SCAN gives it over 0.3 eV at its one k-point. The others are averaged in, and the mean is unsound if they are the majority.", "By our own rule, a cell is partly crystallised if its cations' strongest Bragg peak is over half a perfect crystal's. Glassy ones have 0.15 to 0.4 of it, and some lie between.", "The hybrid's gaps of these glasses can miss those of real films by about 2 eV either way. Silica's is 9.9 eV against a measured 8.9 (Afanas'ev and Stesmans, 2000).", "The quick quench leaves defects in some films, such as molecules of water, or silicon with under four anions."], "this_stack": {"electron_barrier_ev": 1.515, "hole_barrier_ev": 3.319, "r2scan_gap_at_one_k_point_ev": 2.319}, "mean_of_all_stacks": {"electron_barrier_ev": 1.474, "hole_barrier_ev": 3.362, "percent_with_a_gap": 100.0}, "partly_crystallised": false, "strongest_bragg_peak_of_the_cations": 0.186, "closest_pair_across_without_hydrogen": {"atoms": "Se–O", "angstrom": 3.35}, "hydrogens_on_no_anion": 0, "oxygens_with_two_or_more_hydrogens": 1, "silicons_with_under_four_anions": 0, "quench_ps": 13.8, "structure_from_learned_potential": {"lattice_angstrom": [[11.424, 0.0, 0.0], [-5.712, 9.894, 0.0], [0.0, 0.0, 26.824]], "sites_fractional": [["W", 0.1692, 0.6779, 0.0602], ["Se", 0.8355, 0.3449, 0.9988], ["Se", 0.8357, 0.3443, 0.1225], ["W", 0.3371, 0.0115, 0.0593], ["Se", 0.0021, 0.6769, 0.9982], ["Se", 0.0031, 0.6792, 0.1223], ["W", 0.17, 0.1799, 0.0592], ["Se", 0.8348, 0.844, 0.9981], ["Se", 0.8365, 0.8447, 0.1222], ["W", 0.336, 0.5115, 0.0602], ["Se", 0.0011, 0.1779, 0.9982], ["Se", 0.0028, 0.1778, 0.1217], ["W", 0.5014, 0.8436, 0.0605], ["Se", 0.169, 0.5111, 0.9982], ["Se", 0.1693, 0.5118, 0.1224], ["W", 0.5024, 0.345, 0.0601], ["Se", 0.1691, 0.0111, 0.9976], ["Se", 0.17, 0.013, 0.1198], ["W", 0.6687, 0.6776, 0.0604], ["Se", 0.3371, 0.346, 0.9977], ["Se", 0.3353, 0.3444, 0.122], ["W", 0.8349, 0.0104, 0.0603], ["Se", 0.5027, 0.678, 0.9982], ["Se", 0.5021, 0.6777, 0.1226], ["W", 0.6688, 0.1781, 0.0605], ["Se", 0.336, 0.8437, 0.9978], ["Se", 0.3351, 0.8453, 0.1221], ["W", 0.8357, 0.5115, 0.0607], ["Se", 0.504, 0.179, 0.9979], ["Se", 0.5017, 0.1776, 0.122], ["W", 0.0016, 0.8438, 0.0597], ["Se", 0.6697, 0.5115, 0.9984], ["Se", 0.6685, 0.5111, 0.1225], ["W", 0.0025, 0.3453, 0.0604], ["Se", 0.6678, 0.0105, 0.9989], ["Se", 0.6686, 0.011, 0.1224], ["Si", 0.9476, 0.6726, 0.3364], ["O", 0.3351, 0.1421, 0.8036], ["O", 0.2861, 0.2557, 0.5299], ["O", 0.3883, 0.6609, 0.3685], ["O", 0.0454, 0.5441, 0.4813], ["O", 0.743, 0.8266, 0.7168], ["O", 0.2332, 0.9659, 0.3202], ["O", 0.5899, 0.0769, 0.816], ["O", 0.5679, 0.9339, 0.5182], ["O", 0.0919, 0.1646, 0.7543], ["O", 0.8074, 0.5478, 0.573], ["O", 0.7799, 0.757, 0.8028], ["O", 0.5599, 0.4162, 0.6269], ["O", 0.0796, 0.2497, 0.5533], ["O", 0.4762, 0.3353, 0.3205], ["Hf", 0.7936, 0.1462, 0.827], ["O", 0.1162, 0.9271, 0.2284], ["O", 0.8377, 0.033, 0.5155], ["Hf", 0.9277, 0.7642, 0.5794], ["O", 0.5717, 0.408, 0.5027], ["Hf", 0.0141, 0.5122, 0.7769], ["O", 0.02, 0.9662, 0.5393], ["Si", 0.8918, 0.9301, 0.502], ["O", 0.7939, 0.4185, 0.4707], ["Hf", 0.6635, 0.3687, 0.3213], ["Hf", 0.3091, 0.2713, 0.7623], ["Hf", 0.7063, 0.1073, 0.6801], ["O", 0.7685, 0.7234, 0.6246], ["O", 0.0328, 0.4756, 0.5932], ["Si", 0.8437, 0.7983, 0.4027], ["Si", 0.1775, 0.2934, 0.5051], ["Hf", 0.1203, 0.8444, 0.6891], ["O", 0.4926, 0.7119, 0.7777], ["O", 0.7835, 0.1703, 0.2718], ["O", 0.2906, 0.1058, 0.4112], ["Hf", 0.6148, 0.5967, 0.4748], ["O", 0.8078, 0.1791, 0.8986], ["O", 0.7944, 0.7727, 0.5203], ["Hf", 0.1012, 0.5821, 0.6548], ["Hf", 0.5155, 0.2266, 0.6567], ["O", 0.2846, 0.72, 0.5158], ["Hf", 0.433, 0.9641, 0.3152], ["O", 0.0424, 0.7266, 0.2872], ["O", 0.9098, 0.3199, 0.7979], ["O", 0.8443, 0.0992, 0.7281], ["O", 0.9171, 0.5911, 0.8063], ["Hf", 0.899, 0.9561, 0.7601], ["O", 0.3344, 0.4583, 0.6136], ["O", 0.3279, 0.9577, 0.6972], ["Hf", 0.425, 0.0638, 0.7649], ["O", 0.721, 0.3437, 0.6578], ["O", 0.4875, 0.773, 0.6039], ["O", 0.8846, 0.2415, 0.6482], ["O", 0.7244, 0.8045, 0.3735], ["O", 0.8687, 0.2313, 0.4296], ["O", 0.1564, 0.8125, 0.4583], ["Hf", 0.7433, 0.1345, 0.355], ["O", 0.6511, 0.0091, 0.4166], ["Hf", 0.8973, 0.1602, 0.5855], ["O", 0.3637, 0.8934, 0.3819], ["Hf", 0.2069, 0.9174, 0.3962], ["Hf", 0.6055, 0.6282, 0.7585], ["Si", 0.1743, 0.8685, 0.2706], ["O", 0.7137, 0.5588, 0.7217], ["Si", 0.1427, 0.704, 0.4988], ["O", 0.2974, 0.6227, 0.6813], ["O", 0.2522, 0.4484, 0.4863], ["O", 0.2571, 0.3811, 0.7044], ["O", 0.1002, 0.4293, 0.3983], ["O", 0.0117, 0.6158, 0.3764], ["Hf", 0.1589, 0.1101, 0.5917], ["O", 0.8556, 0.0165, 0.8236], ["O", 0.1939, 0.5744, 0.8035], ["Hf", 0.5627, 0.8185, 0.3867], ["O", 0.7774, 0.6562, 0.4316], ["O", 0.3553, 0.8791, 0.7903], ["O", 0.9164, 0.9259, 0.4418], ["Hf", 0.6549, 0.8006, 0.6512], ["Hf", 0.3991, 0.2934, 0.3861], ["O", 0.0837, 0.9217, 0.6231], ["Hf", 0.7544, 0.5315, 0.6552], ["O", 0.971, 0.8137, 0.3674], ["O", 0.5269, 0.7147, 0.4575], ["Hf", 0.0359, 0.2524, 0.7009], ["O", 0.5928, 0.1576, 0.7211], ["O", 0.8095, 0.3403, 0.3575], ["O", 0.713, 0.3523, 0.2508], ["O", 0.3112, 0.8654, 0.2564], ["O", 0.5198, 0.591, 0.5404], ["Hf", 0.9057, 0.4657, 0.5426], ["O", 0.5904, 0.3351, 0.4083], ["O", 0.055, 0.1546, 0.6396], ["Hf", 0.7029, 0.0992, 0.486], ["Hf", 0.036, 0.2282, 0.3987], ["O", 0.3995, 0.2177, 0.7131], ["O", 0.1261, 0.6871, 0.7256], ["O", 0.0373, 0.4317, 0.7085], ["Hf", 0.4166, 0.8831, 0.6421], ["O", 0.466, 0.4754, 0.4235], ["O", 0.5823, 0.179, 0.4831], ["O", 0.5746, 0.1547, 0.3251], ["O", 0.2207, 0.7718, 0.6286], ["O", 0.9093, 0.1225, 0.3459], ["O", 0.0452, 0.7029, 0.5429], ["O", 0.7926, 0.5709, 0.3241], ["O", 0.0316, 0.9009, 0.7364], ["O", 0.0953, 0.1868, 0.4616], ["O", 0.3519, 0.189, 0.609], ["O", 0.9653, 0.6612, 0.6514], ["O", 0.5128, 0.6065, 0.6844], ["Hf", 0.9368, 0.4453, 0.4157], ["O", 0.8187, 0.2512, 0.542], ["Hf", 0.4431, 0.4034, 0.5717], ["O", 0.5567, 0.9009, 0.6912], ["Hf", 0.4624, 0.7426, 0.5294], ["O", 0.5899, 0.9333, 0.3247], ["Hf", 0.3299, 0.7131, 0.7612], ["Hf", 0.3065, 0.5079, 0.4133], ["O", 0.2402, 0.3277, 0.3765], ["O", 0.4579, 0.4488, 0.7817], ["O", 0.5431, 0.0759, 0.6253], ["O", 0.7562, 0.9906, 0.622], ["Si", 0.3525, 0.5147, 0.6704], ["Si", 0.6283, 0.3295, 0.4665], ["H", 0.7676, 0.2414, 0.2572], ["H", 0.1805, 0.999, 0.2075], ["H", 0.7665, 0.4305, 0.2304], ["H", 0.8738, 0.1902, 0.2639], ["H", 0.5309, 0.9882, 0.8302], ["H", 0.7697, 0.7828, 0.8359], ["H", 0.8704, 0.1664, 0.9186], ["H", 0.8803, 0.6506, 0.8029]]}, "structure_after_r2scan": {"lattice_angstrom": [[11.424, 0.0, 0.0], [-5.712, 9.894, 0.0], [0.0, 0.0, 26.824]], "sites_fractional": [["W", 0.1908, 0.7329, 0.0522], ["Se", 0.8575, 0.3997, 0.9899], ["Se", 0.8573, 0.3994, 0.1147], ["W", 0.3581, 0.066, 0.052], ["Se", 0.024, 0.7326, 0.9899], ["Se", 0.024, 0.7324, 0.1145], ["W", 0.1916, 0.2334, 0.0521], ["Se", 0.8573, 0.8992, 0.9899], ["Se", 0.8575, 0.8993, 0.1146], ["W", 0.3575, 0.5659, 0.0523], ["Se", 0.0244, 0.2332, 0.9904], ["Se", 0.0243, 0.2328, 0.1143], ["W", 0.5239, 0.8992, 0.0524], ["Se", 0.1908, 0.5662, 0.99], ["Se", 0.191, 0.5665, 0.1146], ["W", 0.524, 0.3991, 0.0521], ["Se", 0.191, 0.0659, 0.9899], ["Se", 0.1915, 0.0665, 0.114], ["W", 0.6908, 0.7328, 0.0523], ["Se", 0.3578, 0.3997, 0.9898], ["Se", 0.3578, 0.3995, 0.1145], ["W", 0.857, 0.0656, 0.0523], ["Se", 0.5241, 0.7328, 0.99], ["Se", 0.524, 0.7325, 0.1146], ["W", 0.6911, 0.2329, 0.0522], ["Se", 0.3577, 0.8991, 0.9899], ["Se", 0.3572, 0.8994, 0.1146], ["W", 0.8577, 0.566, 0.0523], ["Se", 0.5247, 0.2328, 0.9897], ["Se", 0.5242, 0.2325, 0.1144], ["W", 0.0239, 0.899, 0.0522], ["Se", 0.691, 0.5661, 0.99], ["Se", 0.6906, 0.5658, 0.1145], ["W", 0.0241, 0.4001, 0.0524], ["Se", 0.6902, 0.0655, 0.9901], ["Se", 0.6908, 0.0661, 0.1146], ["Si", 0.939, 0.6579, 0.337], ["O", 0.3315, 0.1298, 0.8072], ["O", 0.2778, 0.2363, 0.5315], ["O", 0.3773, 0.6491, 0.3779], ["O", 0.0394, 0.532, 0.4816], ["O", 0.7384, 0.8075, 0.7185], ["O", 0.2216, 0.9512, 0.3209], ["O", 0.6028, 0.0807, 0.8147], ["O", 0.5603, 0.9236, 0.5234], ["O", 0.0827, 0.1389, 0.756], ["O", 0.8044, 0.5317, 0.5746], ["O", 0.7747, 0.7352, 0.8062], ["O", 0.5516, 0.4017, 0.6289], ["O", 0.0703, 0.2222, 0.5581], ["O", 0.4689, 0.3273, 0.3248], ["Hf", 0.8103, 0.1406, 0.8171], ["O", 0.1118, 0.9127, 0.2267], ["O", 0.8285, 0.0139, 0.5202], ["Hf", 0.9242, 0.7491, 0.582], ["O", 0.5659, 0.3932, 0.5071], ["Hf", 0.035, 0.5031, 0.7729], ["O", 0.0123, 0.9478, 0.5424], ["Si", 0.884, 0.913, 0.5053], ["O", 0.7869, 0.403, 0.4733], ["Hf", 0.6532, 0.353, 0.3235], ["Hf", 0.2998, 0.2533, 0.7653], ["Hf", 0.6921, 0.0815, 0.6848], ["O", 0.7594, 0.7055, 0.6256], ["O", 0.0308, 0.458, 0.5928], ["Si", 0.8344, 0.7803, 0.405], ["Si", 0.1648, 0.2697, 0.5086], ["Hf", 0.1173, 0.8319, 0.6915], ["O", 0.5052, 0.7085, 0.7815], ["O", 0.7662, 0.1494, 0.2751], ["O", 0.2788, 0.0942, 0.4129], ["Hf", 0.6111, 0.584, 0.4797], ["O", 0.8419, 0.2174, 0.8833], ["O", 0.7871, 0.7543, 0.523], ["Hf", 0.0995, 0.5742, 0.6516], ["Hf", 0.508, 0.2116, 0.6588], ["O", 0.2804, 0.7065, 0.5146], ["Hf", 0.4232, 0.9481, 0.3173], ["O", 0.0324, 0.7147, 0.2877], ["O", 0.9588, 0.2987, 0.7815], ["O", 0.823, 0.071, 0.7352], ["O", 0.9103, 0.5354, 0.8108], ["Hf", 0.8923, 0.9321, 0.7639], ["O", 0.3232, 0.4371, 0.6172], ["O", 0.3249, 0.9438, 0.6999], ["Hf", 0.4239, 0.0537, 0.7685], ["O", 0.7125, 0.3286, 0.6578], ["O", 0.4821, 0.7572, 0.6059], ["O", 0.8701, 0.2203, 0.6555], ["O", 0.7169, 0.7879, 0.3748], ["O", 0.8601, 0.2168, 0.4326], ["O", 0.1472, 0.7994, 0.459], ["Hf", 0.7312, 0.1174, 0.3581], ["O", 0.6441, 0.9929, 0.4209], ["Hf", 0.8891, 0.1438, 0.5925], ["O", 0.3537, 0.8846, 0.3842], ["Hf", 0.1967, 0.9068, 0.3972], ["Hf", 0.5997, 0.608, 0.7613], ["Si", 0.1658, 0.8552, 0.2706], ["O", 0.7078, 0.5415, 0.7231], ["Si", 0.137, 0.6917, 0.4992], ["O", 0.2945, 0.6133, 0.6802], ["O", 0.2331, 0.4253, 0.4907], ["O", 0.244, 0.3679, 0.7093], ["O", 0.0876, 0.4112, 0.3999], ["O", 0.0029, 0.5991, 0.3765], ["Hf", 0.1471, 0.0955, 0.5964], ["O", 0.857, 0.002, 0.8271], ["O", 0.215, 0.57, 0.7982], ["Hf", 0.5577, 0.8039, 0.3912], ["O", 0.7685, 0.638, 0.4337], ["O", 0.3603, 0.8715, 0.7932], ["O", 0.905, 0.9074, 0.4447], ["Hf", 0.6459, 0.778, 0.6541], ["Hf", 0.3925, 0.2839, 0.3903], ["O", 0.0741, 0.9077, 0.627], ["Hf", 0.7473, 0.5146, 0.6561], ["O", 0.9618, 0.7975, 0.3692], ["O", 0.5392, 0.714, 0.463], ["Hf", 0.0208, 0.2402, 0.7102], ["O", 0.5878, 0.1469, 0.7229], ["O", 0.7963, 0.3231, 0.3606], ["O", 0.7005, 0.3305, 0.2537], ["O", 0.3019, 0.849, 0.2584], ["O", 0.5075, 0.5736, 0.5435], ["Hf", 0.9014, 0.45, 0.5434], ["O", 0.58, 0.3198, 0.4129], ["O", 0.0406, 0.1373, 0.6451], ["Hf", 0.6984, 0.0853, 0.4902], ["Hf", 0.0247, 0.2101, 0.4016], ["O", 0.392, 0.2037, 0.7157], ["O", 0.1241, 0.6754, 0.7256], ["O", 0.0377, 0.4276, 0.7028], ["Hf", 0.4094, 0.8668, 0.6428], ["O", 0.4538, 0.4626, 0.4297], ["O", 0.5775, 0.1646, 0.4877], ["O", 0.5621, 0.1389, 0.3286], ["O", 0.2165, 0.7665, 0.6275], ["O", 0.8972, 0.1058, 0.3493], ["O", 0.042, 0.6889, 0.5448], ["O", 0.7833, 0.555, 0.3259], ["O", 0.0258, 0.8781, 0.7407], ["O", 0.0788, 0.1649, 0.4651], ["O", 0.3416, 0.1743, 0.6125], ["O", 0.9605, 0.648, 0.652], ["O", 0.5014, 0.5874, 0.6882], ["Hf", 0.9272, 0.4306, 0.417], ["O", 0.8165, 0.2364, 0.5456], ["Hf", 0.4324, 0.3852, 0.5741], ["O", 0.5368, 0.8742, 0.6964], ["Hf", 0.4579, 0.7309, 0.5316], ["O", 0.579, 0.9171, 0.3294], ["Hf", 0.3525, 0.7185, 0.7589], ["Hf", 0.29, 0.4884, 0.4185], ["O", 0.2301, 0.3124, 0.3808], ["O", 0.4505, 0.4315, 0.7841], ["O", 0.5376, 0.0595, 0.6285], ["O", 0.7437, 0.9714, 0.627], ["Si", 0.3406, 0.4967, 0.6733], ["Si", 0.6208, 0.3141, 0.4706], ["H", 0.7499, 0.22, 0.2596], ["H", 0.1746, 0.9899, 0.2075], ["H", 0.7461, 0.4024, 0.23], ["H", 0.8501, 0.159, 0.2633], ["H", 0.5545, 0.0098, 0.8389], ["H", 0.763, 0.7552, 0.8401], ["H", 0.9071, 0.2294, 0.9084], ["H", 0.8702, 0.5919, 0.8104]]}, "definitions": "The barrier for holes is the channel's valence edge less the insulator's, and that for electrons is the insulator's conduction edge less the channel's. By our own rule, the glass's valence edge passes over one filled level for every 20 anions, which in oxides usually puts it 0.2 to 0.7 eV under the highest, and with nitrogen can put it further. Its conduction edge passes over up to as many empty levels that are spread over fewer than ten atoms.", "run_times": ["r²SCAN and HSE06 on the channel in our DFT code, 2 runs (3 to 12 atoms): 24 to 45 s each on 16 vCPUs (AMD EPYC, Intel Xeon).", "melt, quench and vibrations of the glass with PET-MAD, 6 runs (105 atoms): 2,193 to 2,435 s each on 4 vCPUs (AMD EPYC).", "r²SCAN relaxation of the glass in our DFT code, 6 runs (105 atoms): 224 to 977 s each on 16 vCPUs (AMD EPYC, Intel Xeon).", "levels of the glass in our DFT code, once with HSE06 and twice with dielectric-dependent PBE0, 6 runs (105 atoms): 405 to 776 s each on 16 vCPUs (AMD EPYC, Intel Xeon).", "melt and quench of the film with PET-MAD, 16 runs (132 atoms): 1,550 to 3,351 s each on 4 vCPUs (AMD EPYC).", "relaxation of the sheet on the film with PET-MAD and D3, 16 runs (168 atoms): 387 to 884 s each on 4 vCPUs (AMD EPYC).", "r²SCAN+rVV10 relaxation of the stack in our DFT code, 15 runs (168 atoms): 100 to 203 s each on 16 vCPUs (AMD EPYC, Intel Xeon).", "r²SCAN+rVV10 relaxation of the stack in our DFT code, with no result as it stopped with an error, 2 runs: 233 to 265 s each on 16 vCPUs (AMD EPYC, Intel Xeon)."]}